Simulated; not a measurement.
{"formula": "BaCuO2", "space_group": "Cmcm", "property": "surface energy and band edges", "of": {"face": "(1 1 1)", "termination": "O, with Cu at 0.31 Å beneath it as cut"}, "method": {"name": "r²SCAN on a slab, with HSE06 for the band edges that are marked so", "program": "dft"}, "notes": ["Those differ slightly, which adds to the error of any difference between the runs, and can by itself fail a check.", "The cut breaks 12.7 Ba–O (2.71 to 2.83 Å) and 4.2 Cu–O (2.01 Å) bonds per nm², for the two new faces together.", "The slab is bare and stoichiometric. A learned potential (PET-OMat) chose its cut and starting positions, from which r²SCAN relaxed it, with its middle held.", "The remaining notes are on the crystal's structure and ground state.", "r²SCAN can choose the wrong magnetic order, or give one to a crystal that really has none."], "caution": "Some of these results are doubtful; see the notes after them.", "values": {"surface_energy_J_per_m2": null, "ionisation_energy_eV": null, "electron_affinity_eV": null}, "structure": {"cell": {"a": 3.963, "b": 16.542, "c": 4.019}, "sites": [["Ba", "4c", 0, 0.1644, 0.25], ["Cu", "4c", 0, 0.4391, 0.25], ["O", "4c", 0, 0.3249, 0.25], ["O", "4c", 0, 0.5525, 0.25]], "relaxed_in": "r²SCAN", "starting_structure": "a calculated one from the Materials Project", "slab": {"atoms": 96, "thickness_A": 16.7, "surface_cell": {"a": 8.51, "b": 11.29, "gamma": 99.4}}}, "ground_state": {"method": "r²SCAN", "program": "dft", "energy_above_hull_meV_per_atom": 0, "magnetic_order": "antiferromagnetic"}, "notes_on_the_results": {"notes": ["The slab, or the cell that it's set against, may not have kept the crystal's state of spins and orbitals. So its figures are unreliable, and none is given as a value.", "The remaining notes are on the crystal's structure and ground state.", "Without a U, the gap in r²SCAN of a compound with moments on an open d shell can be several times too narrow."], "on_the_method": {"known_error": "None applies, since it gives no value."}}, "run_times": {"this_property": ["The learned potential PET-OMat, first guess at the structure, which DFT may not use (16 atoms): 7 s on 4 vCPUs (Intel Xeon).", "The learned potential PET-OMat, screening and relaxations of candidate slabs, 4 runs: from 39 s (at most 96 atoms, 1 face) to 3.3 min (at most 96 atoms, 13 faces) on 16 vCPUs (AMD EPYC), summing to 5.8 min.", "r²SCAN relaxation in a fixed cell, 2 runs (spin-polarised, cell with vacuum): 4 s (32 atoms, 18 k-points, 4 steps) and 9 s (64 atoms, 6 k-points, 11 steps) on one H100 GPU.", "r²SCAN relaxation in a fixed cell, 6 runs (spin-polarised, cell with vacuum): from 28 s (48 atoms, 18 k-points, 2 steps) to 2.2 min (96 atoms, 6 k-points, 6 steps) on 16 vCPUs (AMD EPYC), summing to 8.7 min.", "r²SCAN single point, 2 runs (spin-polarised, cell with vacuum): 4 s (32 atoms, 32 k-points) and 5 s (64 atoms, 12 k-points) on one H100 GPU.", "r²SCAN single point, 3 runs (16 atoms, spin-polarised): from 40 s (156 k-points) to 91 s (160 k-points) on 4 vCPUs, summing to 3.1 min.", "r²SCAN single point, 9 runs (spin-polarised, cell with vacuum): from 14 s (32 atoms, 10 k-points) to 2.0 min (48 atoms, 32 k-points) on 16 vCPUs (AMD EPYC), summing to 7.9 min.", "r²SCAN single point (96 atoms, 12 k-points, spin-polarised, cell with vacuum): 25 min on 16 vCPUs (AMD EPYC).", "r²SCAN single point with band energies, 5 runs (spin-polarised): from 10 s (16 atoms, 80 k-points, bands at 1 k-point) to 4.7 min (96 atoms, 12 k-points, bands at 17 k-points, cell with vacuum) on 16 vCPUs (AMD EPYC), summing to 12 min.", "r²SCAN single point with band energies (16 atoms, 36 k-points, bands at 1 k-point, spin-polarised): 18 s on 4 vCPUs (Intel Xeon).", "HSE06 single point with band energies (16 atoms, 36 k-points, bands at 4 k-points, spin-polarised): 38 s on 16 vCPUs (AMD EPYC).", "HSE06 single point (64 atoms, 4 k-points, spin-polarised, cell with vacuum): 90 min on 32 vCPUs (AMD EPYC).", "HSE06 single point, 3 runs (32 atoms, 10 k-points, spin-polarised, cell with vacuum): 35 to 48 min each on 16 vCPUs (AMD EPYC), summing to 2.2 h.", "HSE06 single point, with its SCF unconverged (32 atoms, 10 k-points, spin-polarised, cell with vacuum): 3.9 min on 16 vCPUs (AMD EPYC).", "Together these used 100 vCPU-hours and 23 s of an H100.", "These runs were for 4 cuts of its faces together."]}}